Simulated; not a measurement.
{"molecule": "TeH(NHtBu)", "what": "The cross section and rate for the ionisation of (tert-butylamido)hydridotellurium by electrons, with its polarisability, in the gas", "formula": "C4H11NTe", "ligands": {"NHtBu": "tert-butylamido"}, "about": "Each species is calculated as one molecule in vacuum, in its lowest form found. Molecules are chosen to fill series, and some have never been made.", "series": ["The ions of MH(NHtBu), in the gas", "The ions of Te(NHtBu)X, in the gas", "The ions of TeHX, in the gas"], "method": {"structure": "The lowest form found of the neutral, a singlet, from starts that the learned potential OrbMol-v2 proposed. It was relaxed in ωB97X-D3(BJ), in PySCF.", "cross_section": "The binary-encounter-Bethe (BEB) model of Kim and Rudd (Phys. Rev. A 50, 3954), a formula with no fitted constant, on the binding and kinetic energies of Hartree–Fock orbitals from PySCF 2.15.1. Those are in def2-TZVP. The level with the largest share (93%) of the orbital that ωB97X-D3(BJ)'s ion lacks is moved to ωB97M-V's vertical ionisation energy, as is any that lies above that, and the others keep Hartree–Fock's energies, which are often too deep. The rates depend strongly on those levels, so they're rougher than the peak. It's the total over all the ions that a collision gives, but leaves out excitation followed by autoionisation. Orbitals of like energies are listed together. Atoms beyond Ne have that basis uncontracted, and SBKJC core potentials, after Huo and Kim (Chem. Phys. Lett. 319, 576). Ionisation from those cores is left out.", "on_G₀W₀'s_levels": "The same sum, on ωB97X-D3(BJ)'s orbitals in that basis, with their binding energies from PySCF's G₀W₀ (density-fitted, by analytic continuation), and with no level moved. Each estimates a band of the photoelectron spectrum, without spin–orbit coupling, though beyond about 20 eV a real band often breaks up into satellites. Levels that DFT puts deeper than 40 eV only keep DFT's energies, and are marked so. A level's make-up is Löwdin's, in the free atoms' orbitals.", "dipole_and_polarisability": "ωB97M-V without its VV10 term, in PySCF, with all electrons in x2c-TZVPPall and diffuse functions. The polarisability is the electronic part alone, from the dipole in small static fields."}, "checks_against_measurements": ["On 13 measured peak cross sections of main-group molecules (etchants, CO2 and halides of Si, Ga, Ge and Sn), BEB on Hartree–Fock's levels is off by a mean of 1.54 Å² (20.6%), and it misses the limits that were set beforehand (20% in values, 50% in their differences, and 85% of those with the right sign). Its mean signed error is -9.8%, and its largest is 3.71 Å². Its differences between related molecules are 38% off, and 10 of the 11 that are clearly not zero have the right sign. On those 13, BEB on G₀W₀'s levels is off by 22.7%, and misses the limits too. On 7 more (alcohols, oxides of nitrogen and C2H2), which are too few to judge, the two are off by 12.5% and 20.6%, or 16.1% and 19.5% with a rough value for SiMe4.", "The rates, and the cross sections away from the peak, aren't checked.", "On 240 measured photoelectron bands up to 20 eV, of 50 small closed-shell molecules with no metal (matched in order), G₀W₀ is off by a mean of 0.24 eV (1.6%) and at most 1.0 eV, which passes the limit of 3% that was set beforehand. On 58 measured first bands of closed shells, many with heavy atoms, G₀W₀ is off by a mean of 0.15 eV (1.3%) and at most 0.5 eV, which passes the limit of 3% that was set beforehand. Radicals' aren't checked.", "On 16 measured polarisabilities (of hydrides, halides, three metallocenes and OsO4), ωB97M-V is off by a mean of 0.31 Å³ (3.6%), which passes the limit of 6% that was set beforehand, as do its trends. It had no case like this one, so this counts as unchecked."], "vertical_ionisation_energy_eV": {"ωB97M-V": 8.28, "PBE0-D3(BJ)": 8.2, "r²SCAN-D4": 8.15, "B2GP-PLYP-D3(BJ)": 8.22, "CCSD(T)": 8.3}, "Hartree–Fock_orbitals_[binding_eV,kinetic_eV,electrons]": [[8.3, 13.0, 2, "moved to the ionisation energy"], [10.4, 39.7, 2], [11.4, 24.6, 2], [12.7, 32.0, 2], [13.2, 32.9, 2], [13.7, 31.5, 2], [14.1, 29.1, 4], [14.9, 26.4, 2], [15.5, 26.5, 2], [16.6, 26.5, 4], [17.5, 29.6, 2], [20.2, 34.1, 2], [22.1, 18.8, 2], [25.4, 34.5, 4], [28.1, 39.2, 2], [32.4, 42.8, 2], [305.5, 435.9, 8], [423.3, 602.0, 2]], "BEB_cross_section_Å²": {"10 eV": 0.582, "12 eV": 1.45, "15 eV": 3.3, "20 eV": 7.28, "30 eV": 12.9, "50 eV": 17.3, "70 eV": 18.0, "100 eV": 17.3, "200 eV": 13.4, "500 eV": 7.71, "1000 eV": 4.64}, "its_peak": {"eV": 69, "Å²": 18.0}, "BEB_rate_coefficient_for_Maxwellian_electrons_m³_per_s": {"kT = 2 eV": {"value": 7.8e-16, "with_the_methods'_highest_and_lowest_ionisation_energies": [7.7e-16, 8.4e-16]}, "kT = 3 eV": {"value": 5e-15, "with_the_methods'_highest_and_lowest_ionisation_energies": [5e-15, 5.3e-15]}, "kT = 5 eV": {"value": 2.8e-14, "with_the_methods'_highest_and_lowest_ionisation_energies": [2.8e-14, 2.9e-14]}, "kT = 10 eV": {"value": 1.3e-13, "with_the_methods'_highest_and_lowest_ionisation_energies": [1.3e-13, 1.4e-13]}}, "on_G₀W₀'s_levels": {"G₀W₀_levels_[binding_eV,kinetic_eV,electrons,make-up]": [[8.2, 13.6, 2, "96% Te 5p"], [9.2, 42.4, 2, "68% N 2p"], [11.0, 26.4, 2, "41% Te 5p, 20% C 2p"], [11.9, 31.6, 2, "61% C 2p, 25% H 1s"], [12.3, 32.8, 2, "58% C 2p, 27% H 1s"], [12.9, 31.5, 2, "43% C 2p, 32% H 1s"], [13.3, 29.9, 4, "50% C 2p, 38% H 1s"], [14.0, 26.7, 2, "57% C 2p, 33% H 1s"], [14.5, 26.7, 2, "42% C 2p, 31% H 1s"], [15.4, 27.2, 4, "57% C 2p, 24% H 1s"], [16.1, 30.1, 2, "52% C 2p, 22% H 1s"], [18.3, 36.6, 2, "27% H 1s, 22% C 2p"], [19.8, 18.9, 2, "56% Te 5s"], [22.4, 35.0, 4, "46% C 2s, 32% H 1s"], [24.3, 39.1, 2, "37% C 2s, 20% H 1s"], [27.5, 43.0, 2, "38% N 2s, 29% C 2s"], [279.6, 435.5, 8, "99% C 1s", "DFT's"], [392.1, 601.4, 2, "100% N 1s", "DFT's"]], "BEB_cross_section_Å²": {"10 eV": 0.725, "12 eV": 1.76, "15 eV": 4.15, "20 eV": 8.77, "30 eV": 15.1, "50 eV": 19.6, "70 eV": 20.2, "100 eV": 19.2, "200 eV": 14.8, "500 eV": 8.45, "1000 eV": 5.07}, "its_peak": {"eV": 66, "Å²": 20.2}, "BEB_rate_coefficient_for_Maxwellian_electrons_m³_per_s": {"kT = 2 eV": 9.6e-16, "kT = 3 eV": 6.2e-15, "kT = 5 eV": 3.4e-14, "kT = 10 eV": 1.6e-13}, "agreement": "Its first level, at 8.19 eV, is 1% below ωB97M-V's vertical ionisation energy without its spin–orbit shift. Its peak is 12% above that on Hartree–Fock's levels, and its rate at kT = 3 eV is 23% above theirs."}, "in_ωB97M-V": {"dipole_moment_D": 1.25, "mean_polarisability_Å³": 14.9}, "atoms_in_ωB97X-D3(BJ)_Å": "Te 0.000 0.000 0.000; H 0.086 -1.510 0.703; C -0.309 -2.715 -2.183; C -0.659 -1.307 -2.682; C -1.810 -1.385 -3.693; C 0.562 -0.660 -3.339; N -1.138 -0.429 -1.591; H -1.175 -3.178 -1.680; H -0.010 -3.367 -3.019; H 0.527 -2.681 -1.467; H -1.527 -2.003 -4.559; H -2.706 -1.837 -3.235; H -2.076 -0.378 -4.050; H 0.312 0.349 -3.700; H 0.905 -1.266 -4.191; H 1.396 -0.574 -2.625; H -2.066 -0.698 -1.289", "run_times": ["ωB97X-D3(BJ) relaxations of a neutral species, with its vibrations, and its single points in four functionals and with spin–orbit coupling, and its ions at that structure, its Hartree–Fock orbitals and its dipole in small fields, in PySCF (17 atoms): 622 s on 8 vCPUs (AMD EPYC).", "ωB97X-D3(BJ) single points of a neutral and its cation, with the neutral's Hartree–Fock orbitals and G0W0 levels, in PySCF (17 atoms): 231 s on 8 vCPUs (AMD EPYC)."]}